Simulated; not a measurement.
{"formula": "Ti5RhGa2", "space_group": "I4/mmm", "property": "magnetic ground state among collinear orders", "method": {"name": "r²SCAN", "program": "dft", "known_error": "On metals with no moment on V to Ni or in an f shell in our tests, it told rightly whether a magnet has a net moment or is an antiferromagnet in 4 of 7, gave moments to 7 of 18 that have no magnetic order, and made weak magnets' moments several times too large. Its competing phases and elements may have used any of our builds. Put on one zero, their energies agreed within 0.13 meV per atom in nine of ten, but about one magnetic run in fifty ended in another state."}, "notes": ["The moments are spins alone, and a site's is that within a sphere whose radius is about 0.4 of its atom's shortest bond.", "A label such as Ti1 counts that element's sites, in the structure's order."], "caution": "Some of these results are doubtful; see the notes after them.", "structure": {"cell": {"a": 4.546, "c": 12.042}, "sites": [["Ti", "2a", 0, 0, 0], ["Ti", "8g", 0, 0.5, 0.1219], ["Rh", "2b", 0, 0, 0.5], ["Ga", "4e", 0, 0, 0.2462]], "relaxed_in": "r²SCAN", "starting_structure": "a calculated one from the Alexandria database"}, "values": {"magnetic_order": "antiferromagnetic", "kind_of_order_is_decided_in_this_method": true, "net_moment_μB_per_formula_unit": 0.0, "site_moments_μB": {"Ti1": [0.57, -0.57], "Ti2": [0.07, -0.07, 0.01, -0.01]}, "list_of_orders": [{"order": "the ground state's order (spins opposed in half of the Ti1–Ti1 pairs at 4.54 Å)", "energy_meV_per_magnetic_atom": -10.5}, {"order": "no moments", "energy_meV_per_magnetic_atom": 0}]}, "ground_state": {"method": "r²SCAN", "program": "dft", "energy_above_hull_meV_per_atom": 126}, "notes_on_the_results": {"notes": ["By their coarse meshes of k-points, the list's energies can be several meV off.", "Spins are opposed in half of the Ti1–Ti1 pairs at 4.55 Å and in all at 6.43 Å. The spins form alternating (101) layers, 4.3 Å apart. Only some starts reach its moments, and DFT often gives such a metal moments that the real one lacks, so this one's may not be real.", "This is the lowest state found from seven collinear starts. The list's distances and energies, per magnetic atom, are from rougher runs with fewer k-points, on the structure relaxed from parallel spins. With the two compared states relaxed and with the full k-points, this state lies 10.5 meV per magnetic atom below the state without moments. The atoms that count as magnetic here are 1/5 of the Ti."]}}